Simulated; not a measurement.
{"formula": "Na2CO3", "space_group": "P6_3/mmc", "property": "large polarons", "method": {"name": "r²SCAN, by Fröhlich's model and Feynman's solution of it, from the band masses, the Born charges and the vibrations at Γ", "program": "dft", "known_error": "In our tests on six simple semiconductors and halides, the electrons' coupling lay within 20% of the value that follows from measurements in five (listed by Devreese, arXiv:cond-mat/0004497) and was half of it in CuCl (whose measured phonon we took from memory), and holes, edges of d or f bands and compounds of Pb, Bi or Po weren't tested."}, "notes": ["Masses are in electron masses, at the polar phonons' energy from each band edge, and α is the Fröhlich coupling. The model leaves out short-range forces, which can trap a carrier whatever its α.", "The remaining notes are on the crystal's structure and ground state.", "A real form can lie above another if it is made at high pressure or temperature. DFT can also misrank two forms, as r²SCAN puts rutile above anatase, and hcp Co above bcc.", "The gap in r²SCAN is typically 20 to 30% too narrow, by our tests."], "caution": "Some of these results are doubtful; see the notes after them.", "values": {"electron_frohlich_coupling": null, "electron_polaron_binding_meV": null, "electron_polaron_mass_m_e": null, "hole_frohlich_coupling": null, "hole_polaron_binding_meV": null, "hole_polaron_mass_m_e": null, "mean_longitudinal_polar_phonon_meV": null}, "structure": {"cell": {"a": 5.216, "c": 6.132}, "sites": [["Na", "2a", 0, 0, 0], ["Na", "2c", "1/3", "2/3", 0.25], ["C", "2d", "1/3", "2/3", 0.75], ["O", "6h", 0.809, 0.618, 0.25]], "relaxed_in": "r²SCAN", "starting_structure": "a calculated one from the Materials Project"}, "ground_state": {"method": "r²SCAN", "program": "dft", "energy_above_hull_meV_per_atom": 27, "magnetic_order": "none"}, "notes_on_the_results": {"notes": ["A vibration at Γ is imaginary, at 133i cm⁻¹, so the crystal would distort. That vibration's kinetic energy is 100% O.", "ε∞ is 2.20. What follows is for the undistorted crystal, and leaves out any vibration that stays imaginary with the long wave's own field. By the others, 1/ε∞ − 1/ε₀, as a mean over directions, is 0.327. The longitudinal polar modes that screen most lie between 21 and 191 meV. One mean stands for them only roughly. Of all this, only ε∞ counts as a value.", "Electrons, at Γ: the conductivity mass is 0.61, and α uses ⟨√m⟩² = 0.61. Summed over the polar modes, α is 4.85, and with a mean phonon of 42 meV the length √(ħ/2mω) is 12.1 Å. The polaron is bound by 221 meV, and its mass is 2.2. None of these numbers for the electrons counts as a value, since the crystal would distort.", "Holes, at Γ: the conductivity mass is 2.1, and α uses ⟨√m⟩² = 2.5. Summed over the polar modes, α is 10.20, and with a mean phonon of 41 meV the length √(ħ/2mω) is 6.1 Å. The polaron is bound by 569 meV, and its mass is 620. With the band's anisotropy, the coupling is taken to add to the polaron's mass as α = 12.11 would in a round band. By direction and band, the masses run from about 1.5 to 11 or more, so one mass stands for them only roughly. The polaron's binding and mass are unsure, since so strongly coupled a carrier may well trap itself and hop, which a large polaron's model doesn't describe. None of these numbers for the holes counts as a value, since the crystal would distort.", "The remaining notes are on the crystal's structure and ground state.", "The crystal lies 27 meV per atom above another structure of this formula, one built by analogy with a form of K₂CO₃, in space group P2_1/c."]}, "run_times": {"this_property": ["r²SCAN DFPT Γ-point phonons, permittivity and Born charges with their ground state (12 atoms, 100 k-points, further k-points of its own for the field's response): 10 s on 16 vCPUs (AMD EPYC).", "r²SCAN single point with band energies (12 atoms, 100 k-points, bands at 42 k-points): 7 s on 4 vCPUs (Intel Xeon).", "Together these used 3.1 vCPU-minutes."]}}